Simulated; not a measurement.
{"material": "amorphous C₅₆Si₂₆H₁₈ at 2.434 g/cm³", "family": "covalent amorphous films", "design": {"base": "C", "second": "H", "second_percent": 18, "third": "Si", "third_percent": 26, "fourth": null, "fourth_percent": 0, "packing": 94}, "nominal_atomic_percent": {"C": 56.0, "H": 18.0, "Si": 26.0}, "method": "One cell of this glass, which learned potentials quenched from the melt and DFT then relaxed. One cell's values scatter about the glass's. Springs hindered gas molecules from forming while it was hot, and where there is Si they also hinder any O from bonding to C or H. The density is an input. So fast a quench leaves far more dangling bonds than a real film has, and the composition may really crystallise or unmix. VASP then calculated the cells in r²SCAN+rVV10 at one k-point, without spin. A cell counts as relaxed if no force is over 0.15 eV/Å. A learned potential proposes how the ions follow a strain or a field, and directions in which it slides are pinned. That can leave one cell's modulus a fifth too high. The moduli are Voigt's averages, an upper bound. Neighbours are counted within 0.4 Å of the sum of their covalent radii but not across four-membered rings, and their means are over the atoms other than hydrogen. The mean bond length averages each kind of bond's median, and leaves out bonds to hydrogen. The formation energy is from the elements' crystals and molecules, whose runs had their own cutoff and k-meshes, with no correction. The electrons' responses are plain r²SCAN's. The spectrum is of independent electrons on a finer mesh, with the empty bands raised by HSE06's shift. The index is at 633 nm, from ε∞ in a finite field, with that spectrum's dispersion. A defect's absorption can pull a cell's index below √ε∞.", "check_against_measurements": {"summary": "Against measurements on deposited films, at their measured densities, this method's mean error, and its root-mean-square error in a change, were: Young's modulus 15% high and 31% (9 cases, and 4 with no value); index 31% high and 76% (10 cases, and 7 with no value); dielectric constant κ 4% low and 23% (13 cases, and 1 with no value). Over amorphous materials of all sorts, they were 1% high and 2% for 50 bond lengths, and 1% high and 13% for 53 coordination numbers. The index did no better than predicting no change. No formation energy or thermal conductivity was compared.", "properties": {"Young's modulus": {"bar": "missed, with an error in a change of 31%, against a bar of 22% and 143% for predicting no change", "least_change_taken_as_resolved": "37%"}, "dielectric constant κ": {"bar": "missed, with an error in a change of 23%, against a bar of 15% and 40% for predicting no change", "least_change_taken_as_resolved": "27%"}, "mean bond length": {"bar": "missed, with an error in a change of 2.7% among films, against a bar of 2% and 22% for predicting no change", "least_change_taken_as_resolved": "4%"}, "mean coordination number": {"bar": "missed, with an error in a change of 13% (15% among films), against a bar of 10% and 69% for predicting no change", "least_change_taken_as_resolved": "17%"}}, "failed": {"refractive index": "an error in a change of 76%, against a bar of 3.5% and 18% for predicting no change"}}, "atoms_in_the_cell": {"C": 63, "H": 20, "Si": 29}, "density_g_per_cm3": 2.434, "youngs_modulus_gpa": 207.73, "mean_coordination": 3.685, "mean_bond_length_angstrom": 1.786, "formation_energy_ev_per_atom": 0.307, "pressure_gpa": 0.337, "bulk_modulus_gpa": 122.164, "shear_modulus_gpa": 85.373, "hse06_gap_between_levels_at_gamma_ev": 0.871, "failures": ["It gave no response to a field. Its ε∞ was very uneven or far too large, as a level in the gap can make it, and is left out."], "structure_from_the_learned_potential": {"cubic_cell_side_angstrom": 10.278, "positions_angstrom": {"C": [[0.533, 4.567, 7.137], [3.358, 10.171, 9.5], [1.326, 1.879, 6.43], [1.047, 6.599, 5.018], [4.176, 5.745, 2.014], [9.525, 5.137, 0.82], [4.055, 4.797, 9.634], [2.548, 0.788, 8.779], [4.885, 3.489, 7.19], [3.565, 0.226, 0.689], [3.656, 3.37, 2.653], [9.632, 0.262, 0.423], [3.78, 6.419, 3.299], [9.001, 5.727, 3.297], [3.229, 2.072, 2.407], [6.078, 4.37, 6.773], [9.915, 5.052, 2.28], [9.192, 8.826, 3.78], [1.07, 7.971, 7.747], [2.793, 1.349, 3.646], [3.021, 2.621, 0.059], [10.053, 4.315, 10.184], [3.751, 7.28, 6.137], [6.586, 1.675, 5.864], [3.963, 3.711, 4.04], [3.965, 8.969, 8.756], [6.257, 8.91, 6.789], [6.687, 0.833, 2.026], [6.901, 8.036, 9.799], [4.863, 6.43, 1.028], [6.703, 2.059, 1.448], [7.729, 5.137, 3.41], [3.807, 4.362, 1.695], [5.75, 2.054, 4.606], [1.376, 9.049, 6.516], [1.061, 5.635, 2.271], [4.919, 5.857, 10.003], [8.877, 2.677, 2.517], [8.764, 7.293, 6.226], [6.186, 0.782, 8.691], [8.333, 4.531, 5.7], [9.894, 3.588, 2.857], [5.21, 3.461, 4.58], [7.791, 9.547, 3.971], [3.169, 6.347, 7.286], [3.537, 3.969, 0.348], [7.3, 4.871, 4.721], [8.732, 2.542, 7.952], [8.381, 8.533, 9.909], [4.803, 9.491, 3.518], [3.983, 0.431, 6.336], [2.399, 2.161, 9.138], [8.801, 1.388, 3.103], [2.837, 4.174, 4.755], [7.717, 3.122, 1.694], [8.875, 10.268, 7.015], [8.696, 10.039, 9.902], [6.499, 5.792, 7.352], [3.205, 1.626, 1.066], [7.041, 4.461, 2.251], [5.888, 4.636, 5.223], [0.404, 3.425, 4.03], [7.756, 0.486, 2.998]], "H": [[6.361, 1.925, 3.723], [8.966, 8.085, 9.091], [2.187, 0.464, 3.4], [9.982, 9.492, 4.146], [9.179, 2.017, 5.372], [9.366, 8.767, 2.704], [6.042, 4.196, 2.574], [1.608, 5.183, 1.451], [8.826, 5.917, 0.529], [0.461, 3.554, 0.277], [9.954, 1.295, 0.344], [8.842, 8.106, 0.526], [0.974, 6.694, 1.991], [9.642, 1.116, 3.723], [4.401, 3.316, 6.21], [10.157, 9.957, 1.173], [2.345, 6.896, 9.966], [8.063, 3.38, 0.692], [5.932, 2.314, 0.728], [6.923, 5.132, 1.402]], "Si": [[1.826, 3.242, 7.638], [7.531, 3.124, 6.614], [10.093, 4.455, 5.359], [6.311, 8.35, 3.576], [9.504, 4.184, 8.446], [8.379, 5.714, 7.187], [9.762, 1.578, 6.654], [9.551, 7.078, 4.5], [7.383, 10.197, 5.877], [6.263, 6.46, 9.007], [7.995, 0.875, 8.583], [6.838, 7.335, 6.14], [5.974, 7.929, 1.207], [3.347, 8.32, 3.164], [5.168, 10.006, 1.707], [1.805, 2.562, 4.737], [2.234, 0.394, 6.985], [3.612, 4.6, 7.867], [2.684, 7.57, 8.704], [2.222, 8.063, 5.184], [5.301, 1.573, 7.3], [1.326, 6.249, 6.886], [2.236, 9.137, 1.25], [4.872, 6.342, 4.856], [4.34, 0.722, 4.532], [9.839, 8.721, 6.971], [5.898, 9.278, 8.718], [2.076, 5.577, 3.844], [4.419, 8.962, 6.812]]}}, "structure_relaxed_by_dft": {"cubic_cell_side_angstrom": 10.278, "positions_angstrom": {"C": [[0.506, 4.474, 7.151], [3.454, 10.164, 9.457], [1.38, 1.874, 6.408], [1.015, 6.599, 5.017], [4.214, 5.718, 2.041], [9.425, 5.222, 0.771], [3.958, 4.807, 9.641], [2.602, 0.762, 8.75], [4.84, 3.392, 7.236], [3.615, 0.171, 0.639], [3.643, 3.309, 2.658], [9.608, 0.211, 0.443], [4.047, 6.452, 3.271], [8.884, 5.839, 3.263], [3.215, 2.017, 2.399], [6.02, 4.303, 6.827], [9.812, 5.167, 2.222], [9.278, 8.859, 3.785], [1.054, 7.962, 7.747], [2.817, 1.338, 3.672], [3.034, 2.586, 0.07], [10.009, 4.41, 10.157], [3.682, 7.223, 6.149], [6.615, 1.64, 5.846], [4.009, 3.669, 4.015], [4.032, 8.959, 8.688], [6.316, 8.796, 6.718], [6.783, 0.842, 1.989], [6.909, 7.986, 9.779], [4.861, 6.406, 0.993], [6.776, 2.066, 1.414], [7.662, 5.24, 3.444], [3.81, 4.337, 1.716], [5.817, 2.03, 4.556], [1.371, 9.028, 6.474], [0.971, 5.768, 2.216], [4.805, 5.885, 9.974], [8.927, 2.764, 2.541], [8.767, 7.305, 6.241], [6.208, 0.709, 8.674], [8.244, 4.546, 5.705], [9.888, 3.713, 2.813], [5.237, 3.417, 4.576], [7.879, 9.594, 3.916], [3.09, 6.308, 7.336], [3.511, 3.953, 0.376], [7.155, 5.202, 4.843], [8.72, 2.539, 7.98], [8.407, 8.477, 9.864], [4.885, 9.496, 3.484], [4.017, 0.373, 6.281], [2.397, 2.117, 9.155], [8.871, 1.468, 3.149], [3.007, 4.427, 4.777], [7.743, 3.163, 1.713], [8.906, 0.028, 6.955], [8.719, 9.988, 9.861], [6.437, 5.724, 7.372], [3.224, 1.553, 1.049], [7.008, 4.441, 2.34], [5.791, 4.622, 5.302], [0.571, 3.695, 3.964], [7.857, 0.552, 3.0]], "H": [[6.491, 1.916, 3.722], [8.979, 8.022, 9.039], [2.13, 0.486, 3.53], [10.084, 9.513, 4.152], [9.4, 2.362, 5.441], [9.469, 8.75, 2.708], [6.04, 4.105, 2.692], [1.531, 5.354, 1.38], [8.676, 5.952, 0.464], [0.442, 3.678, 0.277], [9.907, 1.259, 0.417], [8.871, 8.06, 0.491], [0.924, 6.858, 2.076], [9.703, 1.198, 3.799], [4.334, 3.213, 6.269], [10.085, 9.893, 1.211], [2.421, 7.492, 10.23], [8.078, 3.504, 0.732], [6.038, 2.297, 0.646], [6.813, 5.112, 1.501]], "Si": [[1.808, 3.205, 7.662], [7.478, 3.112, 6.625], [9.925, 4.05, 5.492], [6.452, 8.361, 3.613], [9.437, 4.234, 8.447], [8.305, 5.745, 7.18], [9.812, 1.607, 6.728], [9.542, 7.109, 4.544], [7.406, 10.157, 5.821], [6.149, 6.482, 8.936], [8.01, 0.838, 8.558], [6.866, 7.225, 5.787], [6.012, 7.873, 1.21], [3.52, 8.236, 3.175], [5.267, 9.982, 1.687], [1.927, 2.67, 4.746], [2.279, 0.353, 6.934], [3.593, 4.554, 7.883], [2.695, 7.639, 8.678], [2.213, 8.009, 5.134], [5.317, 1.488, 7.278], [1.245, 6.213, 6.853], [2.249, 9.017, 1.272], [4.277, 5.838, 4.985], [4.411, 0.7, 4.49], [9.836, 8.72, 6.949], [5.964, 9.197, 8.635], [1.644, 5.294, 3.887], [4.479, 8.897, 6.726]]}}, "run_times": ["melt and quenches on learned NEPs in LAMMPS, and an anneal on PET-MAD-S 1.6, 6 runs (111 to 112 atoms): 5,021 to 5,201 s each on 4 vCPUs (AMD EPYC).", "r²SCAN+rVV10 relaxation in VASP, 6 runs (111 to 112 atoms): 362 to 1,076 s each on 16 vCPUs (AMD EPYC, Intel Xeon).", "r²SCAN response to a field in VASP, with no result, 2 runs: 37 to 61 s each on 16 vCPUs (AMD EPYC, Intel Xeon).", "r²SCAN+rVV10 elastic constants in VASP, 6 runs (111 to 112 atoms): 378 to 847 s each on 16 vCPUs (AMD EPYC, Intel Xeon).", "HSE06 levels in VASP, 4 runs (111 to 112 atoms): 63 to 601 s each on 16 vCPUs (AMD EPYC).", "r²SCAN optical spectrum in VASP, 4 runs (111 to 112 atoms): 245 to 519 s each on 16 vCPUs (AMD EPYC, Intel Xeon).", "r²SCAN response to a field in VASP, 2 runs (111 to 112 atoms): 1,367 to 1,619 s each on 16 vCPUs (AMD EPYC, Intel Xeon).", "r²SCAN+rVV10 force constants in VASP, 2 runs (111 to 112 atoms): 621 to 799 s each on 16 vCPUs (AMD EPYC)."]}